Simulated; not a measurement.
{"formula": "Sr4Ag2Au5", "space_group": "P2/m", "property": "electric field gradients and quadrupole couplings", "method": {"name": "r²SCAN", "program": "dft", "known_error": "These runs use's own PAW data, which differ from the ground state's."}, "notes": ["The gradients are for atoms at rest. Vzz is the tensor's principal value of largest size. A coupling is the size of eQVzz/h, for the isotope's tabulated quadrupole moment Q (Stone, IAEA, INDC(NDS)-0833, 2021). A site's number counts its element's sites in the structure's order.", "Spin–orbit coupling is left out, which can move the gradients at and beside Au. In our tests it moved some heavy elements' by next to nothing, and Bi's in Bi₂Se₃ by over half."], "caution": "Some of these results are doubtful; see the notes after them.", "values": {"sites": {"Sr1": {"Vzz_1e21_V_per_m2": 2.77, "asymmetry": 0.32, "isotope": "87Sr", "quadrupole_coupling_size_MHz": 20.4, "highest_NQR_line_MHz": 3.37}, "Sr2": {"Vzz_1e21_V_per_m2": -3.32, "asymmetry": 0.7, "isotope": "87Sr", "quadrupole_coupling_size_MHz": 24.5, "highest_NQR_line_MHz": 3.91}, "Ag": {"Vzz_1e21_V_per_m2": 10.4, "asymmetry": 0.28}, "Au1": {"Vzz_1e21_V_per_m2": -27.1, "asymmetry": 0.7, "Vzz_axis": "at 23° to its shortest bond (to Au)", "isotope": "197Au", "quadrupole_coupling_size_MHz": 358, "highest_NQR_line_MHz": 193}, "Au2": {"Vzz_1e21_V_per_m2": 19.4, "asymmetry": 0.41, "Vzz_axis": "along b", "isotope": "197Au", "quadrupole_coupling_size_MHz": 256, "highest_NQR_line_MHz": 132}, "Au3": {"Vzz_1e21_V_per_m2": -24.3, "asymmetry": 0.98, "isotope": "197Au", "quadrupole_coupling_size_MHz": 322, "highest_NQR_line_MHz": 185}}}, "structure": {"cell": {"a": 7.765, "b": 4.181, "c": 8.997, "beta": 92.21}, "sites": [["Sr", "2m", 0.2297, 0, 0.3641], ["Sr", "2m", 0.2671, 0, 0.8679], ["Ag", "2n", 0.4303, 0.5, 0.6321], ["Au", "1b", 0, 0.5, 0], ["Au", "2n", 0.0806, 0.5, 0.6416], ["Au", "2n", 0.3646, 0.5, 0.115]], "relaxed_in": "r²SCAN", "starting_structure": "a calculated one from the Alexandria database"}, "ground_state": {"method": "r²SCAN", "program": "dft", "energy_above_hull_meV_per_atom": 57, "magnetic_order": "none"}, "notes_on_the_results": {"notes": ["By Löwdin's projections in the DFT code, Au1's d orbitals hold 9.74 electrons, and dxy + dx²−y² − (dxz + dyz)/2 − dz² is 0.00, with z along the axis of Vzz; Au2's d orbitals hold 9.73 electrons, and dxy + dx²−y² − (dxz + dyz)/2 − dz² is 0.00, with z along the axis of Vzz; Au3's d orbitals hold 9.73 electrons, and dxy + dx²−y² − (dxz + dyz)/2 − dz² is +0.01, with z along the axis of Vzz. These counts move charge from anions to cations, so they compare only between sites with like neighbours, and to about 0.03 electron. A positive imbalance makes Vzz more positive, but uneven p orbitals, which aren't counted, often outweigh it.", "The gradient at Au1, Au2 and Au3 is less sure than the known error says. Those of linear gold(I) were 11 to 38% too small, and those of square-planar gold(III) up to 1.9 mm/s off, most of all where the measured one is near zero.", "At Sr1, Sr2 and Ag, a coarser mesh of k-points may change the gradient by up to a quarter, or by 0.04 × 10²¹ V/m² where it is small.", "Where the asymmetry is near 1, Vzz's sign and axis say little."]}, "run_times": {"this_property": ["r²SCAN single point with electric field gradients (11 atoms, 616 k-points): 86 s on 4 vCPUs (Intel Xeon).", "r²SCAN single point with electric field gradients on a coarser k-mesh as a check (11 atoms, 320 k-points): 1.9 min on 4 vCPUs (Intel Xeon).", "r²SCAN single point (11 atoms, 320 k-points): 23 s on 16 vCPUs (AMD EPYC).", "Together these used 20 vCPU-minutes."]}}